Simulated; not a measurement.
{"formula": "LiBa2Cu3O6", "space_group": "Fmmm", "property": "surface energy and band edges", "of": {"face": "(0 0 1)", "terminations": ["2 Ba, with 2 O at 0.80 Å beneath it as cut", "2 O, with Li at 0.37 Å beneath it as cut"]}, "method": {"name": "r²SCAN on a slab, with HSE06 for the band edges that are marked so", "program": "dft", "known_error": "Magnets with a gap are untested, and on ten faces of other crystals ionisation energies were on average 0.8 eV too low in r²SCAN and 0.4 eV off in HSE06, and up to 1.7 and 1.1 too low."}, "notes": ["The slab was started in the crystal's magnetic order, and no other was tried at the face.", "The band edges are the crystal's own, and leave out the face's states in the gap, which either side may hold.", "The moments are sizes, for each element's outermost atoms, however deep those lie. Each is within a sphere whose radius is about 0.4 of its atom's shortest bond, so a change in that bond at the face changes the value by that alone.", "The cut breaks 16.9 Ba–O (2.71 to 2.74 Å) and 8.5 Li–O (2.37 Å) bonds per nm², for the two new faces together.", "The slab's two sides differ, so its energy and stress are their means, and any pair of numbers is in the order of the terminations.", "The slab's atoms weren't shaken in DFT, so any distortion that orders the orbitals at the face may have been missed. In our tests with a U on six faces whose ions have a choice of orbitals, shaking lowered two surface energies, by 12 and 23%.", "The slab is bare and stoichiometric. A learned potential (PET-OMat) chose its cut and starting positions, from which r²SCAN relaxed it, with its middle held. A reconstruction may have been missed.", "The remaining notes are on the crystal's structure and ground state.", "r²SCAN can choose the wrong magnetic order, or give one to a crystal that really has none."], "caution": "Some of these results are doubtful; see the notes after them.", "values": {"mean_surface_energy_J_per_m2": 0.99, "ionisation_energy_eV": [1.66, 5.23], "electron_affinity_eV": [1.17, 4.74], "ionisation_energy_hse06_eV": [1.31, 6.27], "electron_affinity_hse06_eV": [-0.73, 4.23], "empty_surface_states_below_conduction_bottom_eV": 0.33, "mean_tensile_surface_stress_averaged_over_directions_N_per_m": -0.3, "outer_atoms_move_out_from_slab_middle_A": [{"Ba": -0.22}, {"O": -0.35}], "moment_within_spheres_of_topmost_atoms_μB": [{"Cu": 0.59}, {"Cu": 0.0}], "their_moment_within_spheres_in_the_crystal_μB": [{"Cu": 0.59}, {"Cu": 0.59}]}, "structure": {"cell": {"a": 8.256, "b": 11.451, "c": 13.998}, "sites": [["Li", "8i", 0, 0, 0.1662], ["Ba", "8f", 0.25, 0.25, 0.25], ["Ba", "8h", 0, 0.2696, 0], ["Cu", "8g", 0.1802, 0, 0], ["Cu", "16n", 0.1565, 0, 0.347], ["O", "16m", 0, 0.114, 0.3074], ["O", "32p", 0.1902, 0.1091, 0.0954]], "relaxed_in": "r²SCAN", "starting_structure": "a measured one from the Crystallography Open Database", "slab": {"atoms": 144, "thickness_A": 21.0, "surface_cell": {"a": 8.26, "b": 11.45, "gamma": 90.0}}}, "ground_state": {"method": "r²SCAN", "program": "dft", "energy_above_hull_meV_per_atom": 0, "magnetic_order": "antiferromagnetic"}, "notes_on_the_results": {"notes": ["Those differ slightly, which adds to the error of any difference between the runs, and can by itself fail a check.", "The ionisation energy lies outside the usual range, so it may be wrong.", "The slab has a gap of at most 0.2 eV. That may be because its faces have states of their own or charge passes between them, but also because its d or f electrons have filled other orbitals than in the crystal, so all its values are doubtful.", "The lowest of the face's empty states lies only 1.49 eV under the lower of the two vacuum levels. If it's on that side, it may reach well outside the face.", "HSE06 was run on a mesh that is coarse for a slab with no gap, so its band edges are less sure.", "HSE06 changes the step in potential across the face by 1.5 eV, far more than usual, so its band edges are less sure.", "Another cut of this face gives 0.85 J/m².", "Another cut of this face, which the learned potential puts about as low or lower, wasn't calculated to the end or failed a check.", "The remaining notes are on the crystal's structure and ground state.", "Without a U, the gap in r²SCAN of a compound with moments on an open d shell can be several times too narrow."]}, "run_times": {"this_property": ["The learned potential PET-OMat, first guess at the structure, which DFT may not use (48 atoms): 9 s on 4 vCPUs (Intel Xeon).", "The learned potential PET-OMat, screening and relaxations of candidate slabs, 6 runs: from 9 s (at most 96 atoms) to 17 min (at most 200 atoms, 7 faces) on 16 vCPUs, summing to 34 min.", "r²SCAN relaxation in a fixed cell, 12 runs (spin-polarised, cell with vacuum): from 2.1 min (96 atoms, 6 k-points, 6 steps) to 22 min (144 atoms, 15 k-points, 12 steps) on 16 vCPUs, summing to 99 min.", "r²SCAN single point, 20 runs (spin-polarised): from 50 s (48 atoms, 60 k-points) to 30 min (96 atoms, 35 k-points, cell with vacuum) on 16 vCPUs (AMD EPYC), summing to 2.6 h.", "r²SCAN single point with band energies, 5 runs (spin-polarised): from 18 s (48 atoms, 16 k-points, bands at 1 k-point) to 21 min (144 atoms, 28 k-points, bands at 17 k-points, cell with vacuum) on 16 vCPUs (AMD EPYC), summing to 45 min.", "HSE06 single point with band energies (48 atoms, 16 k-points, bands at 3 k-points, spin-polarised): 1.9 min on 32 vCPUs (AMD EPYC).", "HSE06 single point, 4 runs (96 atoms, spin-polarised, cell with vacuum): from 13 min (4 k-points) to 26 min (6 k-points) on 16 vCPUs (AMD EPYC), summing to 74 min.", "r²SCAN relaxation in a fixed cell (144 atoms, 20 k-points, spin-polarised, cell with vacuum, 7 steps): 2.8 h on 32 vCPUs (Intel Xeon).", "r²SCAN single point (144 atoms, 35 k-points, spin-polarised, cell with vacuum): 4.5 h on 32 vCPUs (Intel Xeon).", "r²SCAN single point (96 atoms, 6 k-points, spin-polarised, cell with vacuum): 14 min on 16 vCPUs (AMD EPYC).", "r²SCAN single point with band energies (144 atoms, 35 k-points, bands at 14 k-points, spin-polarised, cell with vacuum): 5.1 h on 32 vCPUs (Intel Xeon).", "Together these used 511 vCPU-hours.", "These runs were for 6 cuts of its faces together."]}}